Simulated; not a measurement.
{"formula": "Na3Ac2NpTe6", "space_group": "C2/m", "property": "Mössbauer parameters", "of": {"nucleus": "237Np"}, "method": {"name": "r²SCAN+rVV10", "program": "dft", "known_error": "In our tests its isomer shifts missed 6 measured ones by 6 mm/s on average, of a range of 92."}, "notes": ["The parameters are for atoms at rest. They are calculated with harder PAW data than usual. Velocities are for the γ ray of 59.54 keV. The coupling is eQVzz, for the ground level's tabulated quadrupole moment Q of +3886 mb (Stone, IAEA, INDC(NDS)-0833, 2021).", "The isomer shift is against NpAl₂, from the density at the nucleus by a straight line that is fitted to the measured shifts of 6 sites. So few sites, of which only one is in a metal, make the known error itself unsure. The one of Np(VI) was missed by 16 mm/s when it was left out of the fit. We haven't compared this nucleus's calculated couplings with measured ones.", "Spin–orbit coupling is left out, which can move the gradients at and beside Np and Te. In our tests it moved some heavy elements' by next to nothing, and Bi's in Bi₂Se₃ by over half.", "The gradients are those of the magnetic state, whose order, uneven filling of the orbitals or slight distortion can give a site a gradient or an asymmetry that the structure's symmetry forbids.", "The remaining notes are on the crystal's structure and ground state.", "A partly filled 5f shell has several states in r²SCAN, and a calculation can end in one that is up to 0.1 eV per atom above the lowest, with another gap and another ranking of the magnetic orders.", "The ground state's moments on neptunium are the spins alone, without the orbital moments that spin–orbit coupling brings. The real moments on neptunium, and their order, may be quite different, or they may vanish.", "With moments on an open 5f shell, the gap in r²SCAN+rVV10 was typically one to two thirds of HSE06's in our tests, both without spin–orbit coupling, which may narrow them.", "With spin–orbit coupling a gap in r²SCAN+rVV10 is usually too narrow, so it needn't be nearer the real one than the gap without.", "r²SCAN+rVV10 can choose the wrong magnetic order, or give one to a crystal that really has none."], "caution": "The crystal's structure or ground state is in some doubt; see the notes after the results.", "values": {"sites": {"Np": {"isomer_shift_mm_per_s": 26, "quadrupole_coupling_mm_per_s": null}}}, "structure": {"cell": {"a": 20.067, "b": 4.674, "c": 9.189, "beta": 101.76}, "sites": [["Na", "2a", 0, 0, 0], ["Na", "4i", 0.3325, 0, 0.666], ["Ac", "4i", 0.3348, 0, 0.17], ["Np", "2c", 0, 0, 0.5], ["Te", "4i", 0.1625, 0, 0.5748], ["Te", "4i", 0.1654, 0, 0.0864], ["Te", "4i", 0.4976, 0, 0.737]], "relaxed_in": "r²SCAN+rVV10", "starting_structure": "a calculated one from the Alexandria database"}, "ground_state": {"method": "r²SCAN+rVV10", "program": "dft", "energy_above_hull_meV_per_atom": 5, "magnetic_order": "antiferromagnetic"}, "notes_on_the_results": {"notes": ["At Np the calculation gives a quadrupole coupling eQVzz of +5.84 mm/s, from Vzz = +2.98 at 71° to its shortest bond (to Te) and η = 0.24, with Vzz in 10²¹ V/m².", "No quadrupole coupling is given as a value, since the f shell may be partly filled, and this calculation can't be relied on for which of its orbitals are filled.", "No hyperfine field is given, since at Np it usually comes mostly from the 5f electrons' orbital moment, which needs spin–orbit coupling.", "The remaining notes are on the crystal's structure and ground state.", "The ground state's band edges weren't searched for again with spin–orbit coupling, so its gap with that may be too wide."]}, "run_times": {"this_property": ["r²SCAN+rVV10 single point with electric field gradients (24 atoms, 48 k-points, spin-polarised, 800 eV cutoff): 9.1 min on 32 vCPUs (Intel Xeon)."]}}